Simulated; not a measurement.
{"material": "amorphous In₀.₆Ta₀.₄O₁.₉ on GaP", "family": "amorphous insulators on silicon, germanium and other cubic channels", "design": {"channel": "GaP", "host": "In", "guest": "Ta", "share": 0.4, "nitrogen": 0}, "what": "one periodic stack of amorphous In₀.₆Ta₀.₄O₁.₉ and GaP(001), with two interfaces", "formula": "Ga48In25Ta17O92P40", "method": "A stack is periodic, with two abrupt interfaces on GaP(001), and has no native oxide, interlayer, hydrogen or fixed charge. Both of the channel's faces end in Ga. The insulator has just enough extra anions to take the electrons of the faces' cut bonds. The insulator was melted and quenched between the faces by the learned potential PET-MAD, with every mass set to 25 u, under restraints that keep the channel whole, its back bonds free of anions, the anions apart and the film unpolarised. Then r²SCAN relaxed it for up to about eight steps at one k-point, with the channel's inner planes held, and lined up the two sides by the potentials at their atoms. The insulator's edges are medians over 6 cells of the glass alone, which PET-MAD quenched and r²SCAN relaxed. They are from PBE0 with 1/ε∞ of exact exchange, in one snapshot of PET-MAD's zero-point and 300 K vibrations. The channel's edges are HSE06's at r²SCAN's lattice, with the valence edge raised as spin–orbit coupling raises r²SCAN's. The code is our DFT code, but for the channel's lattice and spin–orbit shift and the glass's ε∞, which are VASP's.", "check_against_measurements": {"summary": "This method failed its check, against internal photoemission from one group on 12 channels and photoemission from seven groups on silicon. Between channels, a change in the insulator's conduction edge over the channel's valence edge was 0.68 eV off (root mean square), where 0.5 was allowed and predicting no change gives 0.70. A change of insulator was 0.69 eV off for electrons, against 0.64, and 0.87 for holes, against 0.92. Without silica, both were about twice as far off as predicting no change. Against internal photoemission, the conduction edges of insulators other than silica lay 0.5 eV too low on silicon, on average, and 0.5 eV too high on germanium. Barriers for holes were 0.7 eV too high on average, and Al₂O₃'s and HfO₂'s on silicon 0.9 to 2.3 eV too high. Nine of the alloy channels weren't compared, SiGe among them. The channel's gap, which the barrier for electrons subtracts, is unchecked, as are the density, the permittivity and the bonds.", "properties": {}}, "caveats": ["The potential feels no long-range field, and it sets where the ions near the interface end up, and so the interface's dipole. Melting eight pairs again in r²SCAN moved their mean barriers by up to 0.7 eV, and the standard errors leave that out.", "A stack has a gap if r²SCAN gives it over 0.3 eV at its one k-point. The others are averaged in, and the mean is unsound if they are the majority.", "By our own rule, a cell is partly crystallised if its cations' strongest Bragg peak is over half a perfect crystal's. Glassy ones have 0.15 to 0.4 of it, and some lie between.", "The hybrid's gaps of these glasses can miss those of real films by about 2 eV either way. Silica's is 9.9 eV against a measured 8.9 (Afanas'ev and Stesmans, 2000)."], "this_stack": {"electron_barrier_ev": -0.771, "hole_barrier_ev": 2.923, "r2scan_gap_at_one_k_point_ev": 1.052}, "mean_of_all_stacks": {"electron_barrier_ev": -0.328, "hole_barrier_ev": 2.48, "percent_with_a_gap": 90.0}, "partly_crystallised": false, "strongest_bragg_peak_of_the_cations": 0.249, "mean_atom_of_the_channel_faces": {"bonds_to_insulator_anions": 2.188, "bonds_to_insulator_cations": 0.0, "bonds_along_the_face": 0.0, "share_with_under_four_bonds": 0.0}, "largest_force_left_ev_angstrom": 0.046, "quench_ps": 14.7, "structure_from_learned_potential": {"lattice_angstrom": [[10.9, 0.0, 0.0], [0.0, 10.9, 0.0], [0.0, 0.0, 31.071]], "sites_fractional": [["Ga", 0.0047, 0.028, 0.4552], ["Ga", 0.2282, 0.2623, 0.4391], ["Ga", 0.0035, 0.5211, 0.4573], ["Ga", 0.2317, 0.7581, 0.4396], ["Ga", 0.5284, 0.0093, 0.4373], ["Ga", 0.753, 0.2579, 0.4401], ["Ga", 0.4968, 0.54, 0.4419], ["Ga", 0.7545, 0.7436, 0.4403], ["P", 0.1142, 0.3876, 0.3954], ["P", 0.3745, 0.1249, 0.3999], ["P", 0.113, 0.8882, 0.397], ["P", 0.3676, 0.6394, 0.394], ["P", 0.6141, 0.3843, 0.4003], ["P", 0.8797, 0.1304, 0.3975], ["P", 0.636, 0.8743, 0.393], ["P", 0.8827, 0.6207, 0.3985], ["Ga", 0.0024, 0.2537, 0.3519], ["Ga", 0.2489, 0.9982, 0.3532], ["Ga", 0.0014, 0.7515, 0.3532], ["Ga", 0.2489, 0.5002, 0.352], ["Ga", 0.4989, 0.2513, 0.3535], ["Ga", 0.7577, 0.0057, 0.3512], ["Ga", 0.5015, 0.754, 0.3504], ["Ga", 0.751, 0.502, 0.3541], ["P", 0.125, 0.125, 0.307], ["P", 0.375, 0.375, 0.307], ["P", 0.125, 0.625, 0.307], ["P", 0.375, 0.875, 0.307], ["P", 0.625, 0.125, 0.307], ["P", 0.875, 0.375, 0.307], ["P", 0.625, 0.625, 0.307], ["P", 0.875, 0.875, 0.307], ["Ga", 0.0, 0.0, 0.2631], ["Ga", 0.25, 0.25, 0.2631], ["Ga", 0.0, 0.5, 0.2631], ["Ga", 0.25, 0.75, 0.2631], ["Ga", 0.5, 0.0, 0.2631], ["Ga", 0.75, 0.25, 0.2631], ["Ga", 0.5, 0.5, 0.2631], ["Ga", 0.75, 0.75, 0.2631], ["P", 0.125, 0.375, 0.2193], ["P", 0.375, 0.125, 0.2193], ["P", 0.125, 0.875, 0.2193], ["P", 0.375, 0.625, 0.2193], ["P", 0.625, 0.375, 0.2193], ["P", 0.875, 0.125, 0.2193], ["P", 0.625, 0.875, 0.2193], ["P", 0.875, 0.625, 0.2193], ["Ga", 0.0, 0.25, 0.1754], ["Ga", 0.25, 0.0, 0.1754], ["Ga", 0.0, 0.75, 0.1754], ["Ga", 0.25, 0.5, 0.1754], ["Ga", 0.5, 0.25, 0.1754], ["Ga", 0.75, 0.0, 0.1754], ["Ga", 0.5, 0.75, 0.1754], ["Ga", 0.75, 0.5, 0.1754], ["P", 0.125, 0.125, 0.1316], ["P", 0.375, 0.375, 0.1316], ["P", 0.125, 0.625, 0.1316], ["P", 0.375, 0.875, 0.1316], ["P", 0.625, 0.125, 0.1316], ["P", 0.875, 0.375, 0.1316], ["P", 0.625, 0.625, 0.1316], ["P", 0.875, 0.875, 0.1316], ["Ga", 0.0036, 0.9985, 0.0879], ["Ga", 0.2423, 0.2557, 0.0889], ["Ga", 0.0026, 0.499, 0.088], ["Ga", 0.2558, 0.7447, 0.0873], ["Ga", 0.5031, 0.9957, 0.0884], ["Ga", 0.7537, 0.2444, 0.0861], ["Ga", 0.5045, 0.497, 0.0863], ["Ga", 0.7575, 0.7409, 0.0881], ["P", 0.1201, 0.3787, 0.0423], ["P", 0.3672, 0.1252, 0.0505], ["P", 0.122, 0.8615, 0.0456], ["P", 0.389, 0.629, 0.0399], ["P", 0.6257, 0.3666, 0.0411], ["P", 0.8885, 0.1266, 0.0421], ["P", 0.6324, 0.8653, 0.0472], ["P", 0.8819, 0.6145, 0.0419], ["Ga", 0.9856, 0.2711, 0.9914], ["Ga", 0.2526, 0.9897, 0.0087], ["Ga", 0.9891, 0.7575, 0.9973], ["Ga", 0.2656, 0.4926, 0.003], ["Ga", 0.4713, 0.2559, 0.0041], ["Ga", 0.7766, 0.9765, 0.0065], ["Ga", 0.5476, 0.7222, 0.9965], ["Ga", 0.7586, 0.4853, 0.9975], ["O", 0.3353, 0.3544, 0.4731], ["O", 0.1746, 0.7817, 0.7424], ["Ta", 0.7921, 0.5381, 0.8408], ["O", 0.9615, 0.8507, 0.6873], ["Ta", 0.6757, 0.0302, 0.8414], ["In", 0.0141, 0.7466, 0.5169], ["O", 0.322, 0.8425, 0.4826], ["O", 0.8608, 0.1135, 0.72], ["O", 0.6323, 0.6792, 0.5456], ["O", 0.7197, 0.1715, 0.8837], ["O", 0.7658, 0.2685, 0.6522], ["O", 0.5524, 0.1318, 0.8199], ["O", 0.844, 0.4226, 0.8831], ["Ta", 0.2591, 0.4025, 0.8217], ["O", 0.5811, 0.385, 0.5312], ["O", 0.1072, 0.2715, 0.6481], ["Ta", 0.5274, 0.533, 0.8054], ["O", 0.3164, 0.1938, 0.6216], ["O", 0.2225, 0.8024, 0.6556], ["In", 0.2436, 0.5083, 0.515], ["O", 0.5884, 0.8759, 0.8225], ["In", 0.2605, 0.9521, 0.752], ["O", 0.0218, 0.2934, 0.7503], ["In", 0.0695, 0.1622, 0.704], ["O", 0.4867, 0.6163, 0.7489], ["Ta", 0.1556, 0.1266, 0.6094], ["O", 0.7552, 0.502, 0.5872], ["O", 0.8188, 0.3593, 0.483], ["O", 0.6686, 0.0264, 0.9654], ["O", 0.3067, 0.431, 0.5771], ["O", 0.8459, 0.3578, 0.9666], ["O", 0.922, 0.1403, 0.9441], ["O", 0.449, 0.7985, 0.5796], ["O", 0.6831, 0.0497, 0.6625], ["O", 0.9779, 0.2118, 0.8669], ["O", 0.4507, 0.9042, 0.7347], ["O", 0.2258, 0.5272, 0.946], ["O", 0.1822, 0.4889, 0.8671], ["O", 0.3757, 0.3386, 0.8651], ["O", 0.0579, 0.7097, 0.9457], ["O", 0.7577, 0.7663, 0.6162], ["O", 0.012, 0.4322, 0.5857], ["O", 0.3654, 0.3689, 0.9813], ["In", 0.8903, 0.9321, 0.7445], ["In", 0.9168, 0.4465, 0.7344], ["O", 0.2041, 0.5584, 0.6764], ["O", 0.394, 0.1214, 0.5238], ["In", 0.4114, 0.8349, 0.8527], ["O", 0.2463, 0.1489, 0.8954], ["O", 0.8285, 0.8382, 0.4829], ["In", 0.3753, 0.1369, 0.8445], ["O", 0.0454, 0.9715, 0.8804], ["O", 0.4118, 0.4111, 0.7855], ["Ta", 0.5603, 0.9374, 0.6878], ["Ta", 0.7226, 0.2074, 0.7068], ["O", 0.5562, 0.7913, 0.6598], ["In", 0.4863, 0.7552, 0.5064], ["O", 0.0081, 0.8422, 0.5769], ["O", 0.7637, 0.918, 0.8841], ["Ta", 0.8485, 0.2587, 0.9052], ["O", 0.0792, 0.0363, 0.6516], ["In", 0.2411, 0.0098, 0.5063], ["O", 0.0664, 0.7009, 0.8546], ["O", 0.0775, 0.9162, 0.4942], ["O", 0.469, 0.1654, 0.9542], ["O", 0.1435, 0.0276, 0.9663], ["In", 0.7349, 0.9938, 0.504], ["In", 0.0671, 0.6669, 0.7877], ["O", 0.6743, 0.6171, 0.9721], ["In", 0.925, 0.8468, 0.8551], ["O", 0.1328, 0.6413, 0.4683], ["O", 0.1754, 0.6607, 0.554], ["In", 0.2486, 0.7944, 0.5908], ["O", 0.6398, 0.4444, 0.8405], ["O", 0.0839, 0.4063, 0.4944], ["Ta", 0.7386, 0.1255, 0.6077], ["In", 0.7364, 0.7721, 0.929], ["O", 0.0797, 0.176, 0.5607], ["In", 0.7288, 0.5188, 0.5166], ["O", 0.1391, 0.1416, 0.4692], ["O", 0.7478, 0.3439, 0.7398], ["O", 0.6995, 0.8943, 0.7289], ["O", 0.5606, 0.9234, 0.4889], ["O", 0.9234, 0.803, 0.7914], ["O", 0.8317, 0.2491, 0.5771], ["In", 0.17, 0.4438, 0.6228], ["Ta", 0.912, 0.8345, 0.6253], ["O", 0.0709, 0.0338, 0.7589], ["Ta", 0.1008, 0.7145, 0.6857], ["O", 0.6356, 0.6313, 0.4635], ["O", 0.6826, 0.6264, 0.7957], ["In", 0.9653, 0.2701, 0.5182], ["O", 0.8164, 0.0482, 0.8072], ["O", 0.813, 0.6757, 0.8768], ["O", 0.9171, 0.5115, 0.8016], ["O", 0.0011, 0.6797, 0.6373], ["O", 0.8885, 0.1024, 0.4951], ["O", 0.3831, 0.362, 0.6878], ["Ta", 0.5093, 0.9992, 0.9468], ["In", 0.5919, 0.7785, 0.7653], ["Ta", 0.5888, 0.7049, 0.6035], ["O", 0.9013, 0.456, 0.6686], ["O", 0.2907, 0.7571, 0.8977], ["O", 0.2817, 0.1244, 0.7133], ["O", 0.447, 0.643, 0.8391], ["O", 0.2545, 0.9873, 0.5783], ["O", 0.5273, 0.5584, 0.6225], ["In", 0.0104, 0.171, 0.8023], ["O", 0.3132, 0.9669, 0.817], ["In", 0.3339, 0.5179, 0.7239], ["O", 0.389, 0.9275, 0.982], ["Ta", 0.1647, 0.6487, 0.9035], ["O", 0.5454, 0.2236, 0.6175], ["In", 0.4917, 0.3953, 0.5901], ["Ta", 0.0892, 0.0996, 0.9165], ["Ta", 0.4029, 0.1957, 0.6778], ["O", 0.0998, 0.278, 0.9448], ["O", 0.6429, 0.045, 0.5651], ["O", 0.8578, 0.8502, 0.9761], ["O", 0.4139, 0.5817, 0.494], ["In", 0.448, 0.0648, 0.584], ["O", 0.5486, 0.1659, 0.714], ["O", 0.0053, 0.6132, 0.7278], ["Ta", 0.8657, 0.4022, 0.614], ["O", 0.8602, 0.0092, 0.6118], ["O", 0.2087, 0.5248, 0.7788], ["O", 0.4857, 0.9932, 0.8863], ["In", 0.2726, 0.3389, 0.9226], ["O", 0.443, 0.0189, 0.6515], ["O", 0.9035, 0.5951, 0.5022], ["O", 0.198, 0.2463, 0.8126], ["O", 0.6297, 0.1454, 0.4653], ["In", 0.4898, 0.2612, 0.4924], ["O", 0.5549, 0.8076, 0.944]]}, "structure_after_r2scan": {"lattice_angstrom": [[10.9, 0.0, 0.0], [0.0, 10.9, 0.0], [0.0, 0.0, 31.071]], "sites_fractional": [["Ga", 0.9992, 0.0198, 0.4535], ["Ga", 0.228, 0.2555, 0.4381], ["Ga", 0.0049, 0.5188, 0.4551], ["Ga", 0.2326, 0.753, 0.437], ["Ga", 0.5242, 0.0059, 0.4367], ["Ga", 0.7495, 0.2566, 0.4379], ["Ga", 0.4992, 0.5396, 0.4405], ["Ga", 0.7527, 0.7449, 0.4379], ["P", 0.1137, 0.3848, 0.3955], ["P", 0.3725, 0.1222, 0.399], ["P", 0.1111, 0.8852, 0.3962], ["P", 0.3681, 0.6361, 0.3926], ["P", 0.6124, 0.3836, 0.3989], ["P", 0.8778, 0.1285, 0.3967], ["P", 0.6324, 0.8738, 0.3917], ["P", 0.8825, 0.62, 0.3975], ["Ga", 0.0011, 0.2523, 0.3515], ["Ga", 0.2465, 0.9962, 0.3525], ["Ga", 1.0, 0.7498, 0.3522], ["Ga", 0.2471, 0.4978, 0.3514], ["Ga", 0.4974, 0.2494, 0.3531], ["Ga", 0.756, 0.0047, 0.3506], ["Ga", 0.5003, 0.7527, 0.3496], ["Ga", 0.751, 0.5019, 0.3533], ["P", 0.125, 0.125, 0.307], ["P", 0.375, 0.375, 0.307], ["P", 0.125, 0.625, 0.307], ["P", 0.375, 0.875, 0.307], ["P", 0.625, 0.125, 0.307], ["P", 0.875, 0.375, 0.307], ["P", 0.625, 0.625, 0.307], ["P", 0.875, 0.875, 0.307], ["Ga", 0.0, 0.0, 0.2631], ["Ga", 0.25, 0.25, 0.2631], ["Ga", 0.0, 0.5, 0.2631], ["Ga", 0.25, 0.75, 0.2631], ["Ga", 0.5, 0.0, 0.2631], ["Ga", 0.75, 0.25, 0.2631], ["Ga", 0.5, 0.5, 0.2631], ["Ga", 0.75, 0.75, 0.2631], ["P", 0.125, 0.375, 0.2193], ["P", 0.375, 0.125, 0.2193], ["P", 0.125, 0.875, 0.2193], ["P", 0.375, 0.625, 0.2193], ["P", 0.625, 0.375, 0.2193], ["P", 0.875, 0.125, 0.2193], ["P", 0.625, 0.875, 0.2193], ["P", 0.875, 0.625, 0.2193], ["Ga", 0.0, 0.25, 0.1754], ["Ga", 0.25, 0.0, 0.1754], ["Ga", 0.0, 0.75, 0.1754], ["Ga", 0.25, 0.5, 0.1754], ["Ga", 0.5, 0.25, 0.1754], ["Ga", 0.75, 0.0, 0.1754], ["Ga", 0.5, 0.75, 0.1754], ["Ga", 0.75, 0.5, 0.1754], ["P", 0.125, 0.125, 0.1316], ["P", 0.375, 0.375, 0.1316], ["P", 0.125, 0.625, 0.1316], ["P", 0.375, 0.875, 0.1316], ["P", 0.625, 0.125, 0.1316], ["P", 0.875, 0.375, 0.1316], ["P", 0.625, 0.625, 0.1316], ["P", 0.875, 0.875, 0.1316], ["Ga", 0.0018, 0.9999, 0.0878], ["Ga", 0.2422, 0.2564, 0.0885], ["Ga", 0.001, 0.5008, 0.0879], ["Ga", 0.2546, 0.7467, 0.087], ["Ga", 0.4999, 0.9973, 0.0876], ["Ga", 0.7537, 0.2457, 0.0862], ["Ga", 0.5032, 0.4982, 0.0857], ["Ga", 0.755, 0.7431, 0.0879], ["P", 0.1208, 0.3824, 0.0415], ["P", 0.3606, 0.1233, 0.0476], ["P", 0.1181, 0.8625, 0.0442], ["P", 0.3887, 0.6336, 0.0385], ["P", 0.6266, 0.3669, 0.0401], ["P", 0.8881, 0.1283, 0.0406], ["P", 0.631, 0.8676, 0.0455], ["P", 0.8792, 0.6169, 0.0411], ["Ga", 0.9883, 0.2742, 0.9917], ["Ga", 0.2437, 0.9871, 0.0042], ["Ga", 0.9844, 0.7591, 0.996], ["Ga", 0.2654, 0.497, 0.0013], ["Ga", 0.4718, 0.2558, 0.004], ["Ga", 0.7737, 0.9802, 0.0045], ["Ga", 0.5467, 0.7262, 0.9941], ["Ga", 0.7577, 0.4887, 0.996], ["O", 0.3329, 0.3498, 0.4726], ["O", 0.171, 0.7703, 0.7416], ["Ta", 0.7822, 0.5432, 0.8396], ["O", 0.9582, 0.8389, 0.6889], ["Ta", 0.6722, 0.0335, 0.8397], ["In", 0.0228, 0.7413, 0.5173], ["O", 0.3243, 0.8423, 0.478], ["O", 0.8567, 0.1046, 0.7137], ["O", 0.6387, 0.6811, 0.5423], ["O", 0.7205, 0.1753, 0.8798], ["O", 0.757, 0.2679, 0.6495], ["O", 0.5465, 0.1322, 0.8174], ["O", 0.8249, 0.4323, 0.8841], ["Ta", 0.2496, 0.4002, 0.8219], ["O", 0.5833, 0.3831, 0.5299], ["O", 0.0912, 0.2472, 0.6474], ["Ta", 0.5167, 0.5333, 0.8035], ["O", 0.2987, 0.1849, 0.6197], ["O", 0.2221, 0.7913, 0.6569], ["In", 0.2442, 0.5034, 0.5135], ["O", 0.5839, 0.8774, 0.8216], ["In", 0.2564, 0.9394, 0.7498], ["O", 0.014, 0.2775, 0.7531], ["In", 0.0586, 0.15, 0.7044], ["O", 0.4802, 0.6128, 0.7462], ["Ta", 0.1432, 0.1036, 0.6068], ["O", 0.7616, 0.5168, 0.5872], ["O", 0.8176, 0.3585, 0.4804], ["O", 0.6634, 0.0375, 0.9644], ["O", 0.306, 0.4281, 0.5765], ["O", 0.8512, 0.3601, 0.9649], ["O", 0.9224, 0.1407, 0.9397], ["O", 0.4571, 0.7852, 0.5775], ["O", 0.6799, 0.0456, 0.6571], ["O", 0.9763, 0.2408, 0.8657], ["O", 0.4453, 0.8965, 0.7304], ["O", 0.225, 0.5195, 0.9427], ["O", 0.1653, 0.4939, 0.8633], ["O", 0.3704, 0.3498, 0.8641], ["O", 0.0511, 0.7041, 0.9443], ["O", 0.7696, 0.7767, 0.6145], ["O", 0.0165, 0.4292, 0.5883], ["O", 0.3743, 0.3779, 0.982], ["In", 0.8824, 0.9271, 0.7436], ["In", 0.915, 0.4335, 0.7363], ["O", 0.1963, 0.5444, 0.6747], ["O", 0.3876, 0.1187, 0.5209], ["In", 0.4098, 0.8349, 0.8544], ["O", 0.2453, 0.1511, 0.893], ["O", 0.8289, 0.8455, 0.4776], ["In", 0.3688, 0.1336, 0.841], ["O", 0.0377, 0.0093, 0.8628], ["O", 0.4012, 0.4102, 0.7839], ["Ta", 0.5576, 0.9332, 0.6838], ["Ta", 0.7169, 0.2002, 0.7035], ["O", 0.5595, 0.7894, 0.6549], ["In", 0.4821, 0.7533, 0.5067], ["O", 0.0217, 0.8436, 0.5772], ["O", 0.7645, 0.9235, 0.8817], ["Ta", 0.8449, 0.2668, 0.9037], ["O", 0.049, 0.0116, 0.6454], ["In", 0.2386, 0.0033, 0.5035], ["O", 0.0665, 0.7122, 0.8536], ["O", 0.0751, 0.9113, 0.4932], ["O", 0.457, 0.1732, 0.9508], ["O", 0.1387, 0.0001, 0.9564], ["In", 0.7317, 0.9934, 0.5023], ["In", 0.0611, 0.6631, 0.7874], ["O", 0.6728, 0.6204, 0.9694], ["In", 0.9256, 0.8526, 0.8529], ["O", 0.1355, 0.6356, 0.4658], ["O", 0.1866, 0.6638, 0.5498], ["In", 0.2604, 0.7821, 0.5928], ["O", 0.6308, 0.4475, 0.8381], ["O", 0.0812, 0.4039, 0.4942], ["Ta", 0.7334, 0.1293, 0.6032], ["In", 0.7354, 0.7756, 0.9275], ["O", 0.0779, 0.1688, 0.5591], ["In", 0.7321, 0.519, 0.5137], ["O", 0.1352, 0.1357, 0.4669], ["O", 0.7427, 0.3348, 0.7369], ["O", 0.6922, 0.8938, 0.7264], ["O", 0.5592, 0.9196, 0.4877], ["O", 0.9159, 0.7984, 0.79], ["O", 0.8281, 0.2585, 0.5751], ["In", 0.1762, 0.414, 0.6247], ["Ta", 0.9242, 0.851, 0.6252], ["O", 0.0672, 0.0228, 0.7571], ["Ta", 0.0938, 0.7004, 0.6845], ["O", 0.6391, 0.6271, 0.4608], ["O", 0.6726, 0.628, 0.7934], ["In", 0.9634, 0.266, 0.5159], ["O", 0.8064, 0.046, 0.8028], ["O", 0.808, 0.683, 0.8738], ["O", 0.9083, 0.5107, 0.8015], ["O", 0.9988, 0.6822, 0.6351], ["O", 0.8863, 0.1004, 0.4936], ["O", 0.3673, 0.3544, 0.6849], ["Ta", 0.5052, 0.0055, 0.9455], ["In", 0.5823, 0.7804, 0.7642], ["Ta", 0.6094, 0.6959, 0.6014], ["O", 0.8971, 0.4483, 0.6699], ["O", 0.2877, 0.7537, 0.898], ["O", 0.2725, 0.1105, 0.7085], ["O", 0.4361, 0.6463, 0.836], ["O", 0.2531, 0.9771, 0.577], ["O", 0.5381, 0.5537, 0.6213], ["In", 0.0194, 0.1516, 0.8067], ["O", 0.3124, 0.9602, 0.8144], ["In", 0.3257, 0.5117, 0.7235], ["O", 0.3853, 0.9309, 0.9792], ["Ta", 0.1608, 0.6455, 0.9029], ["O", 0.5299, 0.224, 0.6167], ["In", 0.4913, 0.3967, 0.5882], ["Ta", 0.0856, 0.1026, 0.9139], ["Ta", 0.3942, 0.1884, 0.6745], ["O", 0.1116, 0.2633, 0.9474], ["O", 0.6323, 0.0607, 0.5602], ["O", 0.8569, 0.8556, 0.9732], ["O", 0.4151, 0.5783, 0.4925], ["In", 0.4407, 0.0661, 0.5814], ["O", 0.5419, 0.158, 0.7097], ["O", 0.001, 0.6022, 0.7273], ["Ta", 0.8652, 0.4067, 0.6139], ["O", 0.8499, 0.0105, 0.6], ["O", 0.199, 0.5175, 0.777], ["O", 0.4826, 0.9986, 0.8848], ["In", 0.2889, 0.3259, 0.9253], ["O", 0.4382, 0.0137, 0.6479], ["O", 0.9063, 0.5966, 0.5003], ["O", 0.2025, 0.2375, 0.8111], ["O", 0.626, 0.144, 0.4626], ["In", 0.4892, 0.2588, 0.4913], ["O", 0.5535, 0.8145, 0.9411]]}, "definitions": "The barrier for holes is the channel's valence edge less the insulator's, and that for electrons is the insulator's conduction edge less the channel's. By our own rule, the glass's valence edge passes over one filled level for every 20 anions, which in oxides usually puts it 0.2 to 0.7 eV under the highest, and with nitrogen can put it further. Its conduction edge passes over up to as many empty levels that are spread over fewer than ten atoms.", "run_times": ["r²SCAN and HSE06 on the channel's crystal in our DFT code (8 atoms): 15 s on 16 vCPUs (AMD EPYC).", "melt, quench and vibrations of the glass with PET-MAD, 6 runs (110 atoms): 919 to 1,064 s each on 4 vCPUs (Intel Xeon).", "r²SCAN relaxation of the glass in our DFT code, 6 runs (110 atoms): 269 to 684 s each on 16 vCPUs (AMD EPYC, Intel Xeon).", "levels of the glass in our DFT code, once with HSE06 and twice with dielectric-dependent PBE0, 6 runs (110 atoms): 486 to 1,222 s each on 16 vCPUs (Intel Xeon).", "melt and quench of the insulator on the channel with PET-MAD, 10 runs (222 atoms): 663 to 2,056 s each on 16 vCPUs (AMD EPYC, Intel Xeon).", "r²SCAN relaxation of the stack in our DFT code, 10 runs (222 atoms): 133 to 417 s each on 16 vCPUs (AMD EPYC, Intel Xeon)."]}